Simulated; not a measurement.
{"formula": "PrScO3", "space_group": "Pnma", "property": "relaxed structure and ground state", "method": {"name": "optB88-vdW", "program": "VASP 6.6.1", "in_general": "The crystal is relaxed with density functional theory in VASP, a plane-wave PAW code, using optB88-vdW, a nonlocal van der Waals functional, with spin. DFT starts from a learned potential's guess (PET-MAD or PET-OMat) where that lies near the starting structure, and from the starting structure too where the guess goes far. A few collinear magnetic orders are tried wherever a moment survives, and the relaxation keeps the starting symmetry unless such an order lowers it. All this is at 0 K, for perfectly ordered crystals, without zero-point energy, spin–orbit coupling or a Hubbard U. VASP gives the energies, forces and stresses, and our own optimiser moves the atoms and the cell, with the stress corrected for the finite cutoff.", "caveats": ["Holding 4f in the core can leave false steps in formation energy against La and Lu, which keep it in the valence. We haven't measured them in optB88-vdW. A frozen 4f shell overstates the lanthanides' contraction. In our r²SCAN tests against measured cells, insulators' volumes were typically 2% too large with Pr or Nd and 1 to 2% too small with Dy to Tm, against 0.5% too large with Y, La or Lu.", "Our PAW files hold the 4f electrons of Pr in the core, as those of a trivalent ion, so its 4f moments and levels are left out unless a method treats that shell by name."]}, "notes": ["Pr is calculated as trivalent, with its 4f electrons held in the core, so their moment and levels are left out.", "Holding 4f in the core can leave false steps in formation energy against La and Lu, which keep it in the valence. We haven't measured them in optB88-vdW. A frozen 4f shell overstates the lanthanides' contraction. In our r²SCAN tests against measured cells, insulators' volumes were typically 2% too large with Pr or Nd and 1 to 2% too small with Dy to Tm, against 0.5% too large with Y, La or Lu."], "structure": {"cell": {"a": 5.827, "b": 8.063, "c": 5.626}, "sites": [["Pr", "4c", 0.0542, 0.25, 0.4859], ["Sc", "4a", 0, 0, 0], ["O", "4c", 0.4635, 0.25, 0.6036], ["O", "8d", 0.2016, 0.5548, 0.7006]], "relaxed_in": "optB88-vdW", "starting_structure": "a measured one from the Crystallography Open Database", "before_relaxation": {"space_group": "Pnma", "cell": {"a": 5.78, "b": 8.025, "c": 5.608}, "sites": [["Pr", "4c", 0.0507, 0.25, 0.4879], ["Sc", "4a", 0, 0, 0], ["O", "4c", 0.4605, 0.25, 0.6052], ["O", "8d", 0.1992, 0.5555, 0.6977]]}}, "values": {"volume_Å3_per_atom": 13.22, "density_g_per_cm3": 5.88, "formation_energy_eV_per_atom": -3.78, "band_gap_eV": 4.32, "least_direct_gap_eV": 4.32, "magnetic_order_without_4f_moments": "none"}, "measured": ["Measured at 298 K: a = 5.780 Å, b = 8.025 Å and c = 5.608 Å (Gesing et al., Zeitschrift für Kristallographie - New Crystal Structures 224, 365, 2009; COD 8103032). The relaxed volume is 1.6% larger. In the measured cell, the relaxed fractional coordinates put every atom within 0.03 Å of its measured place."], "notes_on_the_results": {"notes": ["Relaxed PrScO₃: space group Pnma, 20 atoms in the primitive cell, 13.22 Å³ per atom, 5.88 g/cm³", "Neighbours: Pr has 8 O at 2.37 to 2.87 Å [1 more O at 3.36 Å]. Sc has 6 O (2 at 2.10, 2 at 2.11 and 2 at 2.12 Å) [ScO₆ octahedron]. O1 has 2 Sc at 2.11 Å (146° apart) and 2 Pr at 2.37 and 2.48 Å. O2 has 2 Sc at 2.10 and 2.12 Å (147° apart) and 3 Pr (1 at 2.41, 1 at 2.66 and 1 at 2.87 Å). The shortest Pr–Sc distance is 3.29 Å and Pr–Pr 3.94 Å.", "Formation energy: −3.780 eV per atom, from double hcp Pr (space group P6_3/mmc), hcp Sc (space group P6_3/mmc) and O₂ molecules.", "Magnetism: no moments survive from a start with parallel spins. Pr's 4f moment is left out, since its 4f electrons are held in the core.", "Band gap (optB88-vdW): 4.32 eV, direct, at Γ."]}, "run_times": {"this_calculation": ["VASP, optB88-vdW single point, 2 runs (20 atoms): 1.8 min (24 k-points, spin-polarised, light settings) and 2.4 min (90 k-points) on 32 vCPUs (AMD EPYC).", "The learned potential PET-OMat, finite-difference Hessian to precondition DFT's relaxation (20 atoms): 9 s on 4 vCPUs (AMD EPYC).", "VASP, optB88-vdW relaxation (20 atoms, 24 k-points, 3 steps): 3.3 min on 32 vCPUs (AMD EPYC).", "VASP, optB88-vdW single point with band energies (20 atoms, 36 k-points, bands at 76 k-points): 4.3 min on 32 vCPUs (AMD EPYC).", "Together these used 6.3 vCPU-hours."]}}